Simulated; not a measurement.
{"formula": "Pd13Tl9", "space_group": "P-3m1", "property": "orbital make-up of the electronic states", "method": {"name": "r²SCAN, with Löwdin's projections of the states", "program": "our DFT code", "known_error": "In our tests on 61 crystals, our DFT code and VASP agreed within 0.05 eV on a centre and 1 point on a share nine times in ten, but another choice of orbitals often changes a share by 10 to 60% of itself, and typically moves a centre by 0.1 eV, or by 0.3 for an early metal's d and 0.7 for a metal's p."}, "notes": ["Our DFT code projects the states on free atoms' orbitals, made orthogonal by Löwdin's method, and our own script averages over energy, so counts and shares are approximate.", "A shell's centre is the mean energy of the middle 80% of its filled states, over all its element's atoms, and its marks are the means around their 10% and 90% points. Its count includes its share of the bonds, so a formally empty shell has one too.", "Energies are from the Fermi level, and states are counted down to −12 eV, or −17 for Tl 6s and Tl 6p. A shell may have gaps between its marks, so its centre is a mean and needn't be a level. Weight in a distant band can pull a mark far out, and the centre too.", "Densities of states are of both spins, and are converged to about 5%, except beside narrow peaks and in dips. Those at the Fermi level are averaged over about 0.1 eV, so beside a steep edge they take in its tail.", "The rest of the states lies in shells that aren't named, such as most elements' outer s, or in no orbital, as between the atoms. Most metals' empty p shells aren't projected on, so their neighbours' counts and shares take in part of that weight.", "These states are calculated without spin–orbit coupling, which would split Tl 6p."], "values": {"filled_shells": {"Pd 4d": {"electrons_per_atom": 9.3, "centre_eV": -2.7, "lower_mark_eV": -4.2, "upper_mark_eV": -1.4}, "Tl 6s": {"electrons_per_atom": 1.3, "centre_eV": -6.87, "lower_mark_eV": -8.9, "upper_mark_eV": -1.9}, "Tl 6p": {"electrons_per_atom": 1.8, "centre_eV": -3.35, "lower_mark_eV": -7.3, "upper_mark_eV": -0.5}}, "states_at_the_fermi_level_per_eV_per_atom": 0.3, "mean_states_per_eV_per_atom_in_ranges_from_the_fermi_level": {"−1.5 to 0 eV": 0.61, "−0.3 to 0 eV": 0.34, "0 to 0.3 eV": 0.3, "0 to 1.5 eV": 0.34}, "shares_at_the_fermi_level_percent": {"Tl 6p": 45, "Pd 4d": 38, "Tl 6s": 9, "the rest": 8}, "states_at_the_fermi_level_per_eV_per_atom_of_its_element": {"Pd 4d": 0.19, "Tl 6s": 0.065, "Tl 6p": 0.33}}, "structure": {"cell": {"a": 9.062, "c": 5.71}, "sites": [["Pd", "1a", 0, 0, 0], ["Pd", "3e", 0.5, 0, 0], ["Pd", "3f", 0.5, 0, 0.5], ["Pd", "6i", 0.1591, 0.8409, 0.2468], ["Tl", "1b", 0, 0, 0.5], ["Tl", "2d", "1/3", "2/3", 0.2518], ["Tl", "6i", 0.193, 0.807, 0.7538]], "relaxed_in": "r²SCAN", "starting_structure": "a measured one from the Crystallography Open Database"}, "ground_state": {"method": "r²SCAN", "program": "our DFT code", "energy_above_hull_meV_per_atom": 21, "magnetic_order": "none"}, "notes_on_the_results": {"notes": ["Within 1.5 eV of the Fermi level the density of states, per eV and atom and averaged over about 0.1 eV, is highest (1.64) at the lower end of that range. Within 1.5 eV of the Fermi level it is lowest (0.27) at +0.05 eV."]}, "run_times": {"this_property": ["Our DFT code, r²SCAN single point with density of states (22 atoms, 150 k-points, 972-point k-mesh for the density of states): 52 s on 16 vCPUs (AMD EPYC)."]}}